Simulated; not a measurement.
{"formula": "Na2Ru2O7", "space_group": "C2/m", "property": "a calculation that gave no result", "of": {"calculation": "magnetocrystalline anisotropy", "settings": {"functional": "r2SCAN", "self-consistent": false}}, "method": {"name": "magnetocrystalline anisotropy, for the crystal as relaxed in r²SCAN", "program": "dft"}, "notes": ["The remaining notes are on the crystal's structure and ground state.", "r²SCAN can choose the wrong magnetic order, or give one to a crystal that really has none."], "caution": "The crystal's structure or ground state is in some doubt; see the notes after the results.", "structure": {"cell": {"a": 6.292, "b": 9.823, "c": 5.502, "beta": 101.4}, "sites": [["Na", "4g", 0, 0.3185, 0], ["Ru", "4i", 0.2557, 0, 0.3817], ["O", "2c", 0, 0, 0.5], ["O", "4i", 0.4312, 0, 0.6924], ["O", "8j", 0.2134, 0.1496, 0.2109]], "relaxed_in": "r²SCAN", "starting_structure": "a calculated one from the Alexandria database"}, "ground_state": {"method": "r²SCAN", "program": "dft", "energy_above_hull_meV_per_atom": 21, "magnetic_order": "antiferromagnetic"}, "notes_on_the_results": {"notes": ["The anisotropy is not settled, since second variation couldn't be solved, and self-consistent runs alone aren't made for an order of so low a symmetry. The finest k-mesh has 48 points, with a smearing of 0.05 eV.", "The remaining notes are on the crystal's structure and ground state.", "Without a U, the gap in r²SCAN of a compound with moments on an open d shell can be several times too narrow.", "The ground state leaves out spin–orbit coupling, which is strong on Ru, and can change or remove the moments, and with them the order and any gap."]}, "run_times": {"this_calculation": ["r²SCAN single point with force-theorem magnetic anisotropy, stopped by an error (22 atoms, 48 k-points, spin-polarised): 65 s on 16 vCPUs (Intel Xeon).", "r²SCAN single point (22 atoms, 48 k-points, spin-polarised): 8 s on 16 vCPUs (AMD EPYC).", "pymatgen, Ewald sums of magnetic dipoles: 1 s on 4 vCPUs (AMD EPYC).", "Together these used 20 vCPU-minutes."]}}